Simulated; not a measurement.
{"material": "amorphous Si₉₂Al₈ oxide", "nominal_atomic_percent": {"Al": 2.7, "O": 66.22, "Si": 31.08}, "how_its_cells_were_made": "The learned potential PET-MAD-S 1.6 cooled 6 melts of about 100 atoms (starting temperature 4400 to 4500 K) at 96 to 99 K/ps, with its pressure corrected to DFT's, to 45% of their starting temperature, and then to 300 K in a few ps. VASP, in r²SCAN+rVV10 without spin, then relaxed each glass's atoms and volume at 0 K. Springs kept the hot anions from pairing. So fast a quench leaves more disorder than a real glass has, and the composition may really crystallise or unmix.", "cell": "Number 1 of 6. One cell's values scatter about the glass's.", "atoms_in_the_cell": {"Al": 2, "O": 65, "Si": 31}, "structure": {"method": "A learned potential's quench, last relaxed in r²SCAN+rVV10 by our DFT code.", "cubic_cell_side_angstrom": 11.491, "positions_angstrom": {"Al": [[7.78, 7.52, 10.62], [9.38, 10.63, 10.64]], "O": [[8.01, 7.65, 7.97], [7.22, 10.0, 2.35], [7.05, 2.0, 4.14], [1.31, 6.73, 10.55], [5.28, 7.43, 7.42], [1.21, 4.92, 1.46], [7.02, 7.49, 3.48], [0.66, 5.72, 8.23], [4.87, 6.27, 4.08], [0.19, 2.1, 6.73], [11.38, 7.11, 1.22], [2.59, 2.77, 7.57], [9.91, 4.05, 9.83], [7.86, 7.93, 0.78], [11.24, 6.44, 5.9], [3.45, 9.35, 7.31], [4.85, 3.58, 8.71], [2.02, 0.19, 7.34], [4.44, 2.45, 4.12], [8.83, 0.36, 3.21], [4.22, 0.6, 0.36], [7.4, 0.98, 1.05], [0.68, 9.18, 11.46], [6.29, 5.47, 1.93], [8.29, 3.19, 0.08], [5.79, 2.95, 1.92], [8.96, 6.31, 4.74], [1.6, 9.76, 9.07], [3.12, 7.02, 5.96], [4.99, 7.71, 1.86], [2.59, 4.63, 9.51], [11.0, 5.57, 3.33], [9.54, 5.49, 7.7], [10.39, 4.04, 5.35], [7.39, 4.16, 8.89], [2.87, 0.8, 2.73], [6.57, 9.67, 7.39], [2.94, 7.07, 8.55], [3.81, 4.64, 1.59], [8.98, 8.96, 9.96], [9.52, 1.64, 5.28], [6.42, 2.07, 10.22], [9.11, 10.33, 0.97], [6.35, 8.09, 9.78], [1.83, 0.03, 11.0], [9.3, 8.43, 3.03], [2.21, 1.59, 5.2], [8.18, 8.8, 5.4], [2.12, 3.22, 3.15], [8.37, 5.89, 10.73], [9.14, 10.01, 7.47], [5.64, 4.38, 11.1], [2.5, 7.75, 1.15], [10.63, 7.85, 8.09], [3.11, 2.17, 10.1], [3.16, 8.24, 3.65], [5.41, 0.48, 2.72], [7.65, 11.37, 5.62], [3.77, 11.22, 9.26], [2.41, 5.72, 3.68], [10.94, 10.93, 10.04], [10.12, 4.8, 0.95], [3.75, 10.01, 1.79], [8.57, 0.62, 10.35], [9.29, 2.93, 7.5]], "Si": [[3.69, 7.73, 7.3], [5.8, 6.71, 2.83], [2.44, 4.64, 2.46], [5.72, 2.0, 3.23], [6.47, 8.22, 8.18], [10.41, 5.56, 4.82], [1.75, 1.66, 6.73], [9.26, 8.64, 8.34], [3.37, 6.81, 4.39], [7.72, 1.73, 11.12], [5.37, 4.34, 1.21], [11.26, 5.59, 1.75], [10.26, 2.69, 6.23], [1.12, 7.69, 0.33], [3.58, 8.46, 2.1], [4.06, 0.08, 1.89], [3.27, 0.63, 10.54], [1.89, 6.04, 9.22], [7.85, 10.0, 6.44], [8.41, 7.74, 4.23], [0.88, 10.37, 10.39], [6.1, 3.59, 9.73], [2.9, 2.0, 3.82], [8.37, 8.96, 1.81], [8.05, 11.33, 1.92], [2.74, 10.51, 8.2], [10.89, 6.36, 7.49], [8.99, 4.17, 8.49], [8.25, 0.98, 4.59], [9.14, 4.55, 11.18], [3.27, 3.28, 8.95]]}}, "density": {"method": "The volume that VASP's r²SCAN+rVV10 gave after the learned potential's quench.", "known_error": "It was 4% from the measured density (root mean square) in 45 oxide glasses and dense films.", "g_per_cm3": 2.15}, "thermal_conductivity": {"method": "Calculated by the harmonic theory of Allen and Feldman, in r²SCAN+rVV10 without spin, by our plane-wave PAW DFT code. That relaxed the cell's atoms again at its volume, to 0.003 eV/Å, and found its force constants by perturbation theory, at 500 eV and Γ. They were interpolated to 4×4×4 wavevectors, with the long-ranged forces of the Born charges. A mode's diffusivity sums its couplings to the others by the heat flux, and we gave that sum's delta function a Gaussian's standard deviation of 1.5 meV, which is four spacings of the lower half of the modes. The modes have Bose–Einstein statistics, and the structure is frozen at every temperature. Anharmonicity, the long free paths of sound waves, any electrons' heat and a film's interfaces are left out.", "known_error": "It usually reads low, and it failed its check on films. For about 55 bulk oxide glasses at room temperature, it gave a median 0.8 of the measured value, and 0.65 to 1.1 for eight in ten. About a quarter of those were measured as diffusivities, which we multiplied by our own heat capacities. For 19 oxide and nitride films the median was 0.8 too, but that range was 0.5 to 1.6, and it predicted the changes between one laboratory's films no better than assuming none. In–Zn and In–Ga–Zn oxides read 0.45 to 0.75, and no oxide of Hf or Zr could be checked. Other temperatures are nearly unchecked, and the cold values can be much lower still, as Si₃N₄'s was at 100 K.", "at_300_k_w_per_m_k": 1.01, "along_x_y_and_z_at_300_k_w_per_m_k": [0.817, 1.12, 1.1], "by_temperature_w_per_m_k": {"100 K": 0.515, "150 K": 0.708, "200 K": 0.842, "250 K": 0.939, "300 K": 1.01, "400 K": 1.11, "500 K": 1.17, "600 K": 1.21}}, "dielectric_response": {"method": "Perturbation theory in r²SCAN+rVV10 by our DFT code, on a shifted 2×2×2 mesh, with the ions' part from the harmonic modes at Γ. One soft mode can dominate that part in a cell.", "known_error": "These weren't themselves checked against measurements. In 356 oxide cells both constants were a median 2% above those of a method in VASP, whose static constant erred by about 25% against measured oxides. That one was 1.6 to 1.8 times too high for five of nine films with much La or Zr, and only 0.4 to 0.6 of the four highest measured constants, those of Nb₂O₅, SrTa₂O₆, LaLuO₃ and a bismuth borate.", "electronic_dielectric_constant": 2.1, "static_dielectric_constant": 3.8, "mean_born_charges_e": {"Al": 2.68, "O": -1.61, "Si": 3.19}}, "run_times": ["r²SCAN+rVV10 relaxation, perturbation theory with a field and Allen–Feldman sums in our DFT code (98 atoms): 420 s on 16 vCPUs (AMD EPYC)."]}